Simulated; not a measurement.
{"formula": "Rh5Zn4Al", "space_group": "P4/mmm", "property": "Bader charges", "method": {"name": "r²SCAN, with Bader's analysis of the density", "program": "our DFT code", "known_error": "In our tests on over 100 crystals, our DFT code's and VASP's mean charges of an element differed by 0.01 e in the median, and by about 0.3 e at most, in perchlorates, where our DFT code's match a calculation with all the electrons."}, "notes": ["Sites are numbered by element in the order of the structure's list, and are given only where an element's atoms differ by 0.05 e or more.", "A Bader charge is not an oxidation state: in a salt it's usually smaller, and in an alloy it also counts how the atoms share the space.", "Our own script averages the atoms' charges, and gives any maximum of the density on a bond between two like atoms of a non-metal or metalloid to those atoms.", "Electrons between the atoms, as in an electride, count as an atom's unless the density has a maximum there."], "values": {"mean_charges_e": {"Rh": -0.79, "Zn": 0.46, "Al": 2.09}, "charges_of_unlike_sites_e": {"Rh1": -0.47, "Rh2": -0.48, "Rh3": -1.25}, "mean_basin_volumes_Å3": {"Rh": 17.2, "Zn": 10.4, "Al": 5.0}}, "structure": {"cell": {"a": 2.979, "c": 14.939}, "sites": [["Rh", "1a", 0, 0, 0], ["Rh", "2g", 0, 0, 0.2006], ["Rh", "2g", 0, 0, 0.4024], ["Zn", "2h", 0.5, 0.5, 0.1002], ["Zn", "2h", 0.5, 0.5, 0.2992], ["Al", "1d", 0.5, 0.5, 0.5]], "relaxed_in": "r²SCAN", "starting_structure": "a calculated one from the Alexandria database"}, "ground_state": {"method": "r²SCAN", "program": "our DFT code", "energy_above_hull_meV_per_atom": 1, "magnetic_order": "none"}, "run_times": {"this_property": ["Our DFT code, r²SCAN single point with Bader charges (10 atoms, 676 k-points): 23 s on 4 vCPUs (AMD EPYC)."]}}